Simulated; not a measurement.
{"formula": "YPdGa6", "space_group": "P4/mmm", "property": "optical response and colour of a metal", "method": {"name": "r²SCAN", "program": "dft", "known_error": "In our tests on 21 metals, its reflectance near 633 nm missed the measured one by 4 percentage points in the median, but by 19 to 28 in copper, TiN and AuAl₂, and in an earlier test by 38 in VN."}, "notes": ["The spectrum is that of independent particles, without local fields or spin–orbit coupling. The free electrons' damping isn't calculated, but taken as 0.1 eV. The transitions between bands are smeared by 0.1 eV, and their lifetimes, which would smooth peaks and dips, are left out.", "A reflectance is a flat surface's at normal incidence, and the colour is that of its mirror reflection in daylight. They and ε are means over polarisations. The film is free-standing and has that mean ε, and the sunlight is AM1.5G. The sphere is far smaller than the wavelength, and a value for a range is a mean over photon energy.", "The lowest plasmon is taken as the first energy at which ε₁ rises through zero with an ε₂ under 2, or under 5 if that zero is sharp. The strongest peak of energy loss can lie far higher. Over 8 eV ε₁ often grazes zero, so the plasmon can be many eV wide, and another zero could have counted. Its energy hasn't been tested against measurement."], "values": {"unscreened_plasma_energy_of_free_electrons_eV": 5.12, "least_unscreened_plasma_energy_over_polarisations_eV": 3.68, "polarisation_of_plasmon_and_onset": "across c", "lowest_plasmon_eV": 14.31, "interband_onset_eV": null, "reflectance_percent": {"450 nm": 62, "550 nm": 61, "633 nm": 60, "650 nm": 60}, "permittivity_at_633_nm": {"ε1": -2.3, "ε2": 27}, "interband_ε2": {"0.5 eV": 102, "0.75 eV": 52, "1 eV": 36, "1.25 eV": 31, "1.5 eV": 29, "2 eV": 27, "3 eV": 18, "5 eV": 6.2}, "plasmonic_quality_−ε1/ε2_at_633_nm": 0.09, "colour_CIELAB": {"L*": 82, "a*": 0, "b*": -1, "C*": 1}, "sunlight_absorbed_by_an_opaque_piece_percent": 34, "daylight_through_a_10_nm_film_percent": 17, "width_of_hyperbolic_range_eV": 0.0, "absorption_of_a_small_sphere_in_water_um2_per_um3": {"400 to 700 nm": 11, "700 to 1350 nm": 4.2}, "mean_interband_ε2_from_800_to_2500_nm": 44}, "structure": {"cell": {"a": 4.287, "c": 7.964}, "sites": [["Y", "1a", 0, 0, 0], ["Pd", "1b", 0, 0, 0.5], ["Ga", "2h", 0.5, 0.5, 0.1489], ["Ga", "4i", 0, 0.5, 0.3264]], "relaxed_in": "r²SCAN", "starting_structure": "a calculated one from the Open Quantum Materials Database"}, "ground_state": {"method": "r²SCAN", "program": "dft", "energy_above_hull_meV_per_atom": 18, "magnetic_order": "none"}, "notes_on_the_results": {"notes": ["The free electrons' plasma energy is 5.12 eV (5.7 across c and 3.7 along c). The plasmon is given for light polarised across c, where the crystal conducts best. With the transitions between bands, the lowest plasmon lies at 14.31 eV, where that polarisation's ε₁ rises through zero and ε₂, with the free electrons' part, is 0.34.", "For light polarised across c, the ε₂ of the transitions between bands is already over 1 at 0.3 eV, the lowest energy that is looked at, so no onset is given. A clear window, in which it stays under 1 just above the plasmon, is looked for only where the plasmon lies under 5 eV.", "At 633 nm, depending on the polarisation, it reflects 59% across c and 61% along c, a contrast of 3 points by the unrounded values.", "The absorption of a small sphere of it in water has no strong, clear peak between 0.5 and 5 eV, but rises to 81 μm² per μm³ by 5 eV. The sphere's plasmon needs ε₁ near −3.5 and a small ε₂.", "From 1.01 eV to 1.94 eV, ε₁ is negative for one polarisation and positive for another. But to count as hyperbolic it has to be larger in size than ε₂ in both, and no such range is 0.05 eV wide. Within that stretch it comes nearest at 1.24 eV, where ε is −22 + 32i across c and 12 + 32i along c."]}, "run_times": {"this_property": ["r²SCAN single point with independent-particle optics (8 atoms, 392 k-points, 196-point k-mesh for the optics, 108 bands, k·p interpolation between the k-points): 68 s on 4 vCPUs (AMD EPYC)."]}}